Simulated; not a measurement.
{"series": "Gases splitting across P–O in phosphosilicate glass with one P to eight Si", "what_changes": "the gas", "about": "These values are gathered from the members' own records, and the series may have further members that aren't given here. A pair of members is compared in the methods that have both. The methods disagree on it if two put it in opposite orders, each by more than any stated margin, and it's otherwise too close to tell if one is within that margin. Signs are counted likewise. A percentage is null where the mean size is within the margin. Agreement between methods doesn't show that they're right.", "quantities": [{"quantity": "the lowest top over the free gas, in eV", "methods_and_checks": ["Plane-wave PAW DFT in VASP 6.6.1, at Γ, in periodic amorphous cells with no surface, which a learned potential quenched or annealed and DFT relaxed. The learned potential PET-MAD searched the bonds, and r²SCAN+rVV10 repeated a few. The other methods are single points at its structures. A molecule H–Y splits across a bond M–X, to give M–Y and X–H. It reacts, with no second one to help it, and energies have no zero-point term. A top is a path's highest saddle, and its barrier counts from the lowest minimum found before it, inside the film. A lowest value is among the few bonds that DFT repeated, and a typical one is a mean over about three near the potential's median. Energies over the free gas include the strain of making room in a cell of fixed volume, which a surface would spare, and which can outweigh the bonds' own energies in a dense film or for a large molecule. At a metal, Y usually ends among several cations, of which M is only one and needn't be the nearest, so a film's different bonds can give much the same products. In a silicate X may have no second Si, so that the reaction there cuts no bridge between two Si. These reactions missed our thin check against measurements: the lowest energies of reaction were about 1.1 eV (530%) too low, the measured ones lay between our lowest and typical ones, and one of three orders was wrong. In small molecules all four functionals put such tops about 0.2 eV (15%) under CCSD(T)'s, so their agreement doesn't bound the error. A typical value is also unsure by about 0.2 eV (11 to 27%), from the choice of bonds. In films with a metal, a harder search moved values by up to 0.4 eV (about half their size), and a large molecule's typical ones by far more."], "members": [{"member": "H₂", "note": "The path's stretches weren't all joined by saddles' own descents, so it may have a further hump.", "r²SCAN+rVV10": 1.66, "r²SCAN": 1.76, "rev-vdW-DF2": 1.55, "PBE0-D3(BJ)": 1.6}, {"member": "NH₃", "note": "The path's stretches weren't all joined by saddles' own descents, so it may have a further hump.", "r²SCAN+rVV10": 1.0, "r²SCAN": 1.28, "rev-vdW-DF2": 0.92, "PBE0-D3(BJ)": 1.11}, {"member": "H₂O", "note": "The path's stretches weren't all joined by saddles' own descents, so it may have a further hump.", "r²SCAN+rVV10": 0.68, "r²SCAN": 0.9, "rev-vdW-DF2": 0.82, "PBE0-D3(BJ)": 0.81}, {"member": "CH₃OH", "note": "The path's stretches weren't all joined by saddles' own descents, so it may have a further hump.", "r²SCAN+rVV10": 0.6, "r²SCAN": 0.98, "rev-vdW-DF2": 0.66, "PBE0-D3(BJ)": 0.72}, {"member": "HF", "note": "The path's stretches weren't all joined by saddles' own descents, so it may have a further hump.", "r²SCAN+rVV10": 0.34, "r²SCAN": 0.51, "rev-vdW-DF2": 0.52, "PBE0-D3(BJ)": 0.54}, {"member": "H₂S", "note": "The path's stretches weren't all joined by saddles' own descents, so it may have a further hump.", "r²SCAN+rVV10": 1.33, "r²SCAN": 1.66, "rev-vdW-DF2": 1.26, "PBE0-D3(BJ)": 1.31}, {"member": "HCl", "note": "The path's stretches weren't all joined by saddles' own descents, so it may have a further hump.", "r²SCAN+rVV10": 1.19, "r²SCAN": 1.52, "rev-vdW-DF2": 1.21, "PBE0-D3(BJ)": 1.3}, {"member": "HBr", "r²SCAN+rVV10": 1.24, "rev-vdW-DF2": 1.15, "PBE0-D3(BJ)": 1.25}]}, {"quantity": "the barrier at the bond with the lowest top, in eV", "methods_and_checks": ["Plane-wave PAW DFT in VASP 6.6.1, at Γ, in periodic amorphous cells with no surface, which a learned potential quenched or annealed and DFT relaxed. The learned potential PET-MAD searched the bonds, and r²SCAN+rVV10 repeated a few. The other methods are single points at its structures. A molecule H–Y splits across a bond M–X, to give M–Y and X–H. It reacts, with no second one to help it, and energies have no zero-point term. A top is a path's highest saddle, and its barrier counts from the lowest minimum found before it, inside the film. A lowest value is among the few bonds that DFT repeated, and a typical one is a mean over about three near the potential's median. Energies over the free gas include the strain of making room in a cell of fixed volume, which a surface would spare, and which can outweigh the bonds' own energies in a dense film or for a large molecule. At a metal, Y usually ends among several cations, of which M is only one and needn't be the nearest, so a film's different bonds can give much the same products. In a silicate X may have no second Si, so that the reaction there cuts no bridge between two Si. These reactions missed our thin check against measurements: the lowest energies of reaction were about 1.1 eV (530%) too low, the measured ones lay between our lowest and typical ones, and one of three orders was wrong. In small molecules all four functionals put such tops about 0.2 eV (15%) under CCSD(T)'s, so their agreement doesn't bound the error. A typical value is also unsure by about 0.2 eV (11 to 27%), from the choice of bonds. In films with a metal, a harder search moved values by up to 0.4 eV (about half their size), and a large molecule's typical ones by far more."], "members": [{"member": "H₂", "note": "The path's stretches weren't all joined by saddles' own descents, so it may have a further hump.", "r²SCAN+rVV10": 1.49, "r²SCAN": 1.5, "rev-vdW-DF2": 1.34, "PBE0-D3(BJ)": 1.44}, {"member": "NH₃", "note": "The path's stretches weren't all joined by saddles' own descents, so it may have a further hump.", "r²SCAN+rVV10": 1.39, "r²SCAN": 1.41, "rev-vdW-DF2": 1.17, "PBE0-D3(BJ)": 1.42}, {"member": "H₂O", "note": "The path's stretches weren't all joined by saddles' own descents, so it may have a further hump.", "r²SCAN+rVV10": 1.26, "r²SCAN": 1.27, "rev-vdW-DF2": 1.2, "PBE0-D3(BJ)": 1.29}, {"member": "CH₃OH", "note": "The path's stretches weren't all joined by saddles' own descents, so it may have a further hump.", "r²SCAN+rVV10": 1.18, "r²SCAN": 1.19, "rev-vdW-DF2": 1.15, "PBE0-D3(BJ)": 1.19}, {"member": "HF", "note": "The path's stretches weren't all joined by saddles' own descents, so it may have a further hump.", "r²SCAN+rVV10": 1.02, "r²SCAN": 1.02, "rev-vdW-DF2": 1.01, "PBE0-D3(BJ)": 1.01}, {"member": "H₂S", "note": "The path's stretches weren't all joined by saddles' own descents, so it may have a further hump.", "r²SCAN+rVV10": 1.76, "r²SCAN": 1.77, "rev-vdW-DF2": 1.63, "PBE0-D3(BJ)": 1.74}, {"member": "HCl", "note": "The path's stretches weren't all joined by saddles' own descents, so it may have a further hump.", "r²SCAN+rVV10": 1.52, "r²SCAN": 1.55, "rev-vdW-DF2": 1.38, "PBE0-D3(BJ)": 1.55}, {"member": "HBr", "r²SCAN+rVV10": 1.57, "r²SCAN": 1.58, "rev-vdW-DF2": 1.39, "PBE0-D3(BJ)": 1.59}], "agreement": {"margin": 0.1, "all methods": {"on_each_member's_sign": {"agree": 8, "disagree": 0}, "on_each_pair's_order": {"agree": 21, "disagree": 0, "too_close_to_tell": 7}}, "r²SCAN against r²SCAN+rVV10": {"on_each_member's_sign": {"agree": 8, "disagree": 0}, "on_each_pair's_order": {"agree": 23, "disagree": 0, "too_close_to_tell": 5}, "mean_difference": 0.0125, "mean_absolute_difference_as_percent_of_the_mean_size": 0.9, "mean_absolute_difference_in_changes_between_members_as_percent_of_their_mean_size": 3.2}, "rev-vdW-DF2 against r²SCAN+rVV10": {"on_each_member's_sign": {"agree": 8, "disagree": 0}, "on_each_pair's_order": {"agree": 21, "disagree": 0, "too_close_to_tell": 7}, "mean_difference": -0.115, "mean_absolute_difference_as_percent_of_the_mean_size": 8.2, "mean_absolute_difference_in_changes_between_members_as_percent_of_their_mean_size": 31.2}, "PBE0-D3(BJ) against r²SCAN+rVV10": {"on_each_member's_sign": {"agree": 8, "disagree": 0}, "on_each_pair's_order": {"agree": 23, "disagree": 0, "too_close_to_tell": 5}, "mean_difference": 0.005, "mean_absolute_difference_as_percent_of_the_mean_size": 1.8, "mean_absolute_difference_in_changes_between_members_as_percent_of_their_mean_size": 11.7}}}, {"quantity": "the lowest energy of reaction, in eV", "methods_and_checks": ["Plane-wave PAW DFT in VASP 6.6.1, at Γ, in periodic amorphous cells with no surface, which a learned potential quenched or annealed and DFT relaxed. The learned potential PET-MAD searched the bonds, and r²SCAN+rVV10 repeated a few. The other methods are single points at its structures. A molecule H–Y splits across a bond M–X, to give M–Y and X–H. It reacts, with no second one to help it, and energies have no zero-point term. A top is a path's highest saddle, and its barrier counts from the lowest minimum found before it, inside the film. A lowest value is among the few bonds that DFT repeated, and a typical one is a mean over about three near the potential's median. Energies over the free gas include the strain of making room in a cell of fixed volume, which a surface would spare, and which can outweigh the bonds' own energies in a dense film or for a large molecule. At a metal, Y usually ends among several cations, of which M is only one and needn't be the nearest, so a film's different bonds can give much the same products. In a silicate X may have no second Si, so that the reaction there cuts no bridge between two Si. These reactions missed our thin check against measurements: the lowest energies of reaction were about 1.1 eV (530%) too low, the measured ones lay between our lowest and typical ones, and one of three orders was wrong. In small molecules all four functionals put such tops about 0.2 eV (15%) under CCSD(T)'s, so their agreement doesn't bound the error. A typical value is also unsure by about 0.2 eV (11 to 27%), from the choice of bonds. In films with a metal, a harder search moved values by up to 0.4 eV (about half their size), and a large molecule's typical ones by far more."], "members": [{"member": "H₂", "r²SCAN+rVV10": -0.38, "r²SCAN": -0.31, "rev-vdW-DF2": -0.32, "PBE0-D3(BJ)": -0.52}, {"member": "NH₃", "r²SCAN+rVV10": -0.55, "r²SCAN": -0.31, "rev-vdW-DF2": -0.4, "PBE0-D3(BJ)": -0.56}, {"member": "H₂O", "r²SCAN+rVV10": -0.96, "r²SCAN": -0.78, "rev-vdW-DF2": -0.87, "PBE0-D3(BJ)": -0.91}, {"member": "CH₃OH", "r²SCAN+rVV10": -0.93, "r²SCAN": -0.51, "rev-vdW-DF2": -0.74, "PBE0-D3(BJ)": -0.81}, {"member": "HF", "r²SCAN+rVV10": -1.01, "r²SCAN": -0.88, "rev-vdW-DF2": -0.76, "PBE0-D3(BJ)": -0.92}, {"member": "H₂S", "r²SCAN+rVV10": -0.21, "r²SCAN": 0.1, "rev-vdW-DF2": -0.24, "PBE0-D3(BJ)": -0.26}, {"member": "HCl", "r²SCAN+rVV10": -0.24, "r²SCAN": 0.01, "rev-vdW-DF2": -0.22, "PBE0-D3(BJ)": -0.22}, {"member": "HBr", "r²SCAN+rVV10": -0.21, "r²SCAN": 0.09, "rev-vdW-DF2": -0.21, "PBE0-D3(BJ)": -0.23}], "agreement": {"margin": 0.1, "all methods": {"on_each_member's_sign": {"agree": 5, "disagree": 0, "too_close_to_tell": 3}, "on_each_pair's_order": {"agree": 19, "disagree": 0, "too_close_to_tell": 9}}, "r²SCAN against r²SCAN+rVV10": {"on_each_member's_sign": {"agree": 5, "disagree": 0, "too_close_to_tell": 3}, "on_each_pair's_order": {"agree": 21, "disagree": 0, "too_close_to_tell": 7}, "mean_difference": 0.237, "mean_absolute_difference_as_percent_of_the_mean_size": 42.3, "mean_absolute_difference_in_changes_between_members_as_percent_of_their_mean_size": 32.1}, "rev-vdW-DF2 against r²SCAN+rVV10": {"on_each_member's_sign": {"agree": 8, "disagree": 0}, "on_each_pair's_order": {"agree": 19, "disagree": 0, "too_close_to_tell": 9}, "mean_difference": 0.0912, "mean_absolute_difference_as_percent_of_the_mean_size": 17.6, "mean_absolute_difference_in_changes_between_members_as_percent_of_their_mean_size": 28.7}, "PBE0-D3(BJ) against r²SCAN+rVV10": {"on_each_member's_sign": {"agree": 8, "disagree": 0}, "on_each_pair's_order": {"agree": 21, "disagree": 0, "too_close_to_tell": 7}, "mean_difference": 0.0075, "mean_absolute_difference_as_percent_of_the_mean_size": 11.1, "mean_absolute_difference_in_changes_between_members_as_percent_of_their_mean_size": 23.8}}}, {"quantity": "a typical top over the free gas, in eV", "methods_and_checks": ["Plane-wave PAW DFT in VASP 6.6.1, at Γ, in periodic amorphous cells with no surface, which a learned potential quenched or annealed and DFT relaxed. The learned potential PET-MAD searched the bonds, and r²SCAN+rVV10 repeated a few. The other methods are single points at its structures. A molecule H–Y splits across a bond M–X, to give M–Y and X–H. It reacts, with no second one to help it, and energies have no zero-point term. A top is a path's highest saddle, and its barrier counts from the lowest minimum found before it, inside the film. A lowest value is among the few bonds that DFT repeated, and a typical one is a mean over about three near the potential's median. Energies over the free gas include the strain of making room in a cell of fixed volume, which a surface would spare, and which can outweigh the bonds' own energies in a dense film or for a large molecule. At a metal, Y usually ends among several cations, of which M is only one and needn't be the nearest, so a film's different bonds can give much the same products. In a silicate X may have no second Si, so that the reaction there cuts no bridge between two Si. These reactions missed our thin check against measurements: the lowest energies of reaction were about 1.1 eV (530%) too low, the measured ones lay between our lowest and typical ones, and one of three orders was wrong. In small molecules all four functionals put such tops about 0.2 eV (15%) under CCSD(T)'s, so their agreement doesn't bound the error. A typical value is also unsure by about 0.2 eV (11 to 27%), from the choice of bonds. In films with a metal, a harder search moved values by up to 0.4 eV (about half their size), and a large molecule's typical ones by far more."], "members": [{"member": "H₂", "note": "It's over 3 bonds. A doubt at one of them: The path's stretches weren't all joined by saddles' own descents, so it may have a further hump. A doubt at one of them: The path's stretches weren't all joined by saddles' own descents, so it may have a further hump. A doubt at one of them: The path's stretches weren't all joined by saddles' own descents, so it may have a further hump.", "r²SCAN+rVV10": 2.17, "r²SCAN": 2.28, "rev-vdW-DF2": 2.12, "PBE0-D3(BJ)": 2.16}, {"member": "NH₃", "note": "It's over 3 bonds. A doubt at one of them: The path's stretches weren't all joined by saddles' own descents, so it may have a further hump. A doubt at one of them: The path's stretches weren't all joined by saddles' own descents, so it may have a further hump. A doubt at one of them: The path's stretches weren't all joined by saddles' own descents, so it may have a further hump.", "r²SCAN+rVV10": 1.34, "r²SCAN": 1.6, "rev-vdW-DF2": 1.28, "PBE0-D3(BJ)": 1.4}, {"member": "H₂O", "note": "It's over 3 bonds. A doubt at one of them: The path's stretches weren't all joined by saddles' own descents, so it may have a further hump. A doubt at one of them: The path's stretches weren't all joined by saddles' own descents, so it may have a further hump. A doubt at one of them: The path's stretches weren't all joined by saddles' own descents, so it may have a further hump.", "r²SCAN+rVV10": 1.1, "r²SCAN": 1.32, "rev-vdW-DF2": 1.09, "PBE0-D3(BJ)": 1.25}, {"member": "CH₃OH", "note": "It's over 3 bonds. A doubt at one of them: The path's stretches weren't all joined by saddles' own descents, so it may have a further hump. A doubt at one of them: The path's stretches weren't all joined by saddles' own descents, so it may have a further hump. A doubt at one of them: The path's stretches weren't all joined by saddles' own descents, so it may have a further hump.", "r²SCAN+rVV10": 1.28, "r²SCAN": 1.7, "rev-vdW-DF2": 1.35, "PBE0-D3(BJ)": 1.44}, {"member": "HF", "note": "It's over 3 bonds. A doubt at one of them: The path's stretches weren't all joined by saddles' own descents, so it may have a further hump. A doubt at one of them: The path's stretches weren't all joined by saddles' own descents, so it may have a further hump. A doubt at one of them: The path's stretches weren't all joined by saddles' own descents, so it may have a further hump.", "r²SCAN+rVV10": 0.81, "r²SCAN": 0.98, "rev-vdW-DF2": 0.87, "PBE0-D3(BJ)": 1.02}, {"member": "H₂S", "note": "It's over 3 bonds. A doubt at one of them: The path's stretches weren't all joined by saddles' own descents, so it may have a further hump. A doubt at one of them: The path's stretches weren't all joined by saddles' own descents, so it may have a further hump. The path's own end is only 0.15 eV under its top, so the way on to the products' lowest form may pass higher. A doubt at one of them: The path's stretches weren't all joined by saddles' own descents, so it may have a further hump.", "r²SCAN+rVV10": 1.94, "r²SCAN": 2.3, "rev-vdW-DF2": 1.88, "PBE0-D3(BJ)": 1.94}, {"member": "HCl", "note": "It's over 3 bonds. A doubt at one of them: The path's stretches weren't all joined by saddles' own descents, so it may have a further hump. A doubt at one of them: The path's stretches weren't all joined by saddles' own descents, so it may have a further hump.", "r²SCAN+rVV10": 1.74, "r²SCAN": 2.04, "rev-vdW-DF2": 1.71, "PBE0-D3(BJ)": 1.81}, {"member": "HBr", "note": "It's over 3 bonds. A doubt at one of them: The path's stretches weren't all joined by saddles' own descents, so it may have a further hump. A doubt at one of them: The path's stretches weren't all joined by saddles' own descents, so it may have a further hump.", "r²SCAN+rVV10": 2.02, "r²SCAN": 2.37, "rev-vdW-DF2": 1.98, "PBE0-D3(BJ)": 2.06}], "agreement": {"margin": 0.1, "all methods": {"on_each_member's_sign": {"agree": 8, "disagree": 0}, "on_each_pair's_order": {"agree": 24, "disagree": 0, "too_close_to_tell": 4}}, "r²SCAN against r²SCAN+rVV10": {"on_each_member's_sign": {"agree": 8, "disagree": 0}, "on_each_pair's_order": {"agree": 24, "disagree": 0, "too_close_to_tell": 4}, "mean_difference": 0.274, "mean_absolute_difference_as_percent_of_the_mean_size": 17.7, "mean_absolute_difference_in_changes_between_members_as_percent_of_their_mean_size": 21.5}, "rev-vdW-DF2 against r²SCAN+rVV10": {"on_each_member's_sign": {"agree": 8, "disagree": 0}, "on_each_pair's_order": {"agree": 26, "disagree": 0, "too_close_to_tell": 2}, "mean_difference": -0.015, "mean_absolute_difference_as_percent_of_the_mean_size": 3.1, "mean_absolute_difference_in_changes_between_members_as_percent_of_their_mean_size": 9.9}, "PBE0-D3(BJ) against r²SCAN+rVV10": {"on_each_member's_sign": {"agree": 8, "disagree": 0}, "on_each_pair's_order": {"agree": 25, "disagree": 0, "too_close_to_tell": 3}, "mean_difference": 0.085, "mean_absolute_difference_as_percent_of_the_mean_size": 5.6, "mean_absolute_difference_in_changes_between_members_as_percent_of_their_mean_size": 16.2}}}, {"quantity": "a typical barrier, in eV"}, {"quantity": "a typical energy of reaction, in eV", "methods_and_checks": ["Plane-wave PAW DFT in VASP 6.6.1, at Γ, in periodic amorphous cells with no surface, which a learned potential quenched or annealed and DFT relaxed. The learned potential PET-MAD searched the bonds, and r²SCAN+rVV10 repeated a few. The other methods are single points at its structures. A molecule H–Y splits across a bond M–X, to give M–Y and X–H. It reacts, with no second one to help it, and energies have no zero-point term. A top is a path's highest saddle, and its barrier counts from the lowest minimum found before it, inside the film. A lowest value is among the few bonds that DFT repeated, and a typical one is a mean over about three near the potential's median. Energies over the free gas include the strain of making room in a cell of fixed volume, which a surface would spare, and which can outweigh the bonds' own energies in a dense film or for a large molecule. At a metal, Y usually ends among several cations, of which M is only one and needn't be the nearest, so a film's different bonds can give much the same products. In a silicate X may have no second Si, so that the reaction there cuts no bridge between two Si. These reactions missed our thin check against measurements: the lowest energies of reaction were about 1.1 eV (530%) too low, the measured ones lay between our lowest and typical ones, and one of three orders was wrong. In small molecules all four functionals put such tops about 0.2 eV (15%) under CCSD(T)'s, so their agreement doesn't bound the error. A typical value is also unsure by about 0.2 eV (11 to 27%), from the choice of bonds. In films with a metal, a harder search moved values by up to 0.4 eV (about half their size), and a large molecule's typical ones by far more."], "members": [{"member": "H₂", "note": "It's over 3 bonds.", "r²SCAN+rVV10": 0.28, "r²SCAN": 0.38, "rev-vdW-DF2": 0.31, "PBE0-D3(BJ)": 0.23}, {"member": "NH₃", "note": "It's over 3 bonds.", "r²SCAN+rVV10": 0.11, "r²SCAN": 0.38, "rev-vdW-DF2": 0.18, "PBE0-D3(BJ)": 0.17}, {"member": "H₂O", "note": "It's over 3 bonds.", "r²SCAN+rVV10": -0.08, "r²SCAN": 0.14, "rev-vdW-DF2": -0.01, "PBE0-D3(BJ)": 0.06}, {"member": "CH₃OH", "note": "It's over 3 bonds.", "r²SCAN+rVV10": -0.07, "r²SCAN": 0.34, "rev-vdW-DF2": 0.09, "PBE0-D3(BJ)": 0.06}, {"member": "HF", "note": "It's over 3 bonds.", "r²SCAN+rVV10": -0.23, "r²SCAN": -0.07, "rev-vdW-DF2": -0.07, "PBE0-D3(BJ)": -0.06}, {"member": "H₂S", "note": "It's over 3 bonds.", "r²SCAN+rVV10": 0.76, "r²SCAN": 1.11, "rev-vdW-DF2": 0.73, "PBE0-D3(BJ)": 0.73}, {"member": "HCl", "note": "It's over 3 bonds.", "r²SCAN+rVV10": 0.48, "r²SCAN": 0.77, "rev-vdW-DF2": 0.53, "PBE0-D3(BJ)": 0.52}, {"member": "HBr", "note": "It's over 3 bonds.", "r²SCAN+rVV10": 0.78, "r²SCAN": 1.12, "rev-vdW-DF2": 0.73, "PBE0-D3(BJ)": 0.79}], "agreement": {"margin": 0.1, "all methods": {"on_each_member's_sign": {"agree": 5, "disagree": 0, "too_close_to_tell": 3}, "on_each_pair's_order": {"agree": 22, "disagree": 0, "too_close_to_tell": 6}}, "r²SCAN against r²SCAN+rVV10": {"on_each_member's_sign": {"agree": 5, "disagree": 0, "too_close_to_tell": 3}, "on_each_pair's_order": {"agree": 23, "disagree": 0, "too_close_to_tell": 5}, "mean_difference": 0.268, "mean_absolute_difference_as_percent_of_the_mean_size": 76.7, "mean_absolute_difference_in_changes_between_members_as_percent_of_their_mean_size": 26.7}, "rev-vdW-DF2 against r²SCAN+rVV10": {"on_each_member's_sign": {"agree": 5, "disagree": 0, "too_close_to_tell": 3}, "on_each_pair's_order": {"agree": 24, "disagree": 0, "too_close_to_tell": 4}, "mean_difference": 0.0575, "mean_absolute_difference_as_percent_of_the_mean_size": 22.2, "mean_absolute_difference_in_changes_between_members_as_percent_of_their_mean_size": 19.6}, "PBE0-D3(BJ) against r²SCAN+rVV10": {"on_each_member's_sign": {"agree": 5, "disagree": 0, "too_close_to_tell": 3}, "on_each_pair's_order": {"agree": 25, "disagree": 0, "too_close_to_tell": 3}, "mean_difference": 0.0588, "mean_absolute_difference_as_percent_of_the_mean_size": 22.6, "mean_absolute_difference_in_changes_between_members_as_percent_of_their_mean_size": 21.2}}}]}